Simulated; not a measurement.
{"formula": "Ta2MoSe4S2", "space_group": "P3m1", "property": "relaxed structure and formation energy", "method": {"name": "r²SCAN+rVV10", "program": "dft", "known_error": "On layered crystals in our tests, it missed measured formation enthalpies by 0.08 eV per atom and volumes by 1.9% on average. Its competing phases and elements may have used any of our builds. Put on one zero, their energies agreed within 0.13 meV per atom in nine of ten, but about one magnetic run in fifty ended in another state."}, "notes": ["A learned potential took the relaxation's first steps, and DFT finished it. No distortion of lower symmetry was looked for, except any that an order of spins or orbitals brings, so the crystal may be unstable against one.", "The values with spin–orbit coupling rest on a further run, with no atom moved and the spins started along c. All the others leave it out.", "The hull is built from a list of measured and predicted phases of these elements, in the same method. Most of those were relaxed by a learned potential and then loosely by DFT, which in a few left the potential's cell as it was.", "In our tests the cohesive energies of 22 transition metals missed by 0.4 eV per atom on average, and a compound carries its elements' errors in proportion.", "The states at the Fermi level are averaged over about 0.1 eV.", "A label such as Ta1 counts that element's sites, in the structure's order.", "The formation energy is relative to bcc Ta, bcc Mo, trigonal Se and orthorhombic S₈.", "Our list of phases has no other structure of this formula, so none was compared.", "The magnetic orders were compared without spin–orbit coupling, which is strong on Ta, and can change which is lowest.", "r²SCAN+rVV10 can give a metal moments that are too large, or that the real one lacks, and can choose the wrong order."], "caution": "Some of these results are doubtful; see the notes after them.", "structure": {"cell": {"a": 3.359, "c": 19.779}, "sites": [["Ta", "1a", 0, 0, 0], ["Ta", "1b", "1/3", "2/3", 0.3323], ["Mo", "1a", 0, 0, 0.6518], ["Se", "1a", 0, 0, 0.2466], ["Se", "1a", 0, 0, 0.4182], ["Se", "1b", "1/3", "2/3", 0.0858], ["Se", "1b", "1/3", "2/3", 0.9141], ["S", "1b", "1/3", "2/3", 0.5759], ["S", "1b", "1/3", "2/3", 0.7277]], "relaxed_in": "r²SCAN+rVV10", "before_relaxation": {"source": "a calculated one from the Alexandria database", "space_group": "P3m1", "cell": {"a": 3.38, "c": 21.378}, "sites": [["Ta", "1a", 0, 0, 0], ["Ta", "1b", "1/3", "2/3", 0.3331], ["Mo", "1a", 0, 0, 0.6541], ["Se", "1a", 0, 0, 0.2531], ["Se", "1a", 0, 0, 0.413], ["Se", "1b", "1/3", "2/3", 0.08], ["Se", "1b", "1/3", "2/3", 0.92], ["S", "1b", "1/3", "2/3", 0.5836], ["S", "1b", "1/3", "2/3", 0.7246]]}}, "values": {"formation_energy_eV_per_atom": -0.897, "energy_above_hull_meV_per_atom": 74, "cohesive_energy_eV_per_atom": 5.3, "band_gap_eV": 0.0, "states_at_fermi_level_per_eV_per_atom": 0.28, "unenhanced_sommerfeld_coefficient_mJ_per_K2_per_mol_of_atoms": 0.65, "density_g_per_cm3": 7.2, "volume_Å3_per_atom": 21.48, "magnetic_order": "ferromagnetic", "kind_of_order_is_decided_in_this_method": false, "net_moment_μB_per_formula_unit": 1.58, "formation_energy_with_spin_orbit_eV_per_atom": -0.896, "band_gap_with_spin_orbit_eV": 0.0, "states_at_fermi_level_with_spin_orbit_per_eV_per_atom": 0.32, "dimensions_of_bonding": 2, "is_polar": true, "nearest_neighbours_Å": {"Mo–S": 2.45, "Ta–Se": 2.58}, "neighbours": {"Ta1 and Ta2": "6 Se at 2.58 Å and 6 Ta at 3.36 Å [TaSe₆ trigonal prism]", "Mo": "6 S at 2.45 Å and 6 Mo at 3.36 Å [MoS₆ trigonal prism]", "Se1, Se2, Se3 and Se4": "3 Ta at 2.58 Å", "S1 and S2": "3 Mo at 2.45 Å"}, "lowest_mixture_of_other_formulas": [{"formula": "TaMoSe4", "space_group": "Pm", "share_of_atoms": 0.553, "formation_energy_eV_per_atom": -0.851, "structure_is_from": "our own calculations"}, {"formula": "Ta27S50", "space_group": "P1", "share_of_atoms": 0.323, "formation_energy_eV_per_atom": -1.245, "structure_is_from": "the Materials Project"}, {"formula": "TaSe3", "space_group": "P2_1/m", "share_of_atoms": 0.067, "formation_energy_eV_per_atom": -0.762, "structure_is_from": "the Materials Project"}, {"formula": "Mo3Se4S2", "space_group": "Cmcm", "share_of_atoms": 0.057, "formation_energy_eV_per_atom": -0.834, "structure_is_from": "our own calculations"}], "energy_above_that_mixture_meV_per_atom": 74}, "notes_on_the_results": {"notes": ["Through its 6 Se, each Ta shares edges with 6 Ta. Through its 6 S, Mo shares edges with 6 Mo.", "The strongest bonds, judged by their lengths, form layers, and the shortest contact between those is Se–S at 3.67 Å.", "The magnetic order is undecided, since the lowest states are too close to rank with confidence.", "Its electrons could fill whole bands, but these overlap the next by at least 0.88 eV."]}, "run_times": {"relaxation_and_ground_state": ["The learned potential PET-MAD, first guess at the structure, which DFT may not use (9 atoms): 16 s on 4 vCPUs (Intel Xeon).", "r²SCAN+rVV10 single point, 9 runs (9 atoms): from 13 s (225 k-points, light settings) to 62 s (216 k-points, spin-polarised, light settings) on 4 vCPUs, summing to 4.8 min.", "r²SCAN+rVV10 single point, 15 runs (spin-polarised, light settings): from 7 s (9 atoms, 288 k-points) to 3.7 min (36 atoms, 72 k-points) on 16 vCPUs, summing to 11 min.", "r²SCAN+rVV10 relaxation, 7 runs (spin-polarised): from 17 s (18 atoms, 121 k-points, 2 steps) to 52 s (18 atoms, 225 k-points, 5 steps) on 16 vCPUs, summing to 4.0 min.", "r²SCAN+rVV10 single point with band energies (9 atoms, 450 k-points, bands at 161 k-points, spin-polarised): 43 s on 16 vCPUs (Intel Xeon).", "r²SCAN+rVV10 single point with density of states (9 atoms, 144 k-points, 1,152-point k-mesh for the density of states, spin-polarised): 36 s on 16 vCPUs (Intel Xeon).", "r²SCAN+rVV10+SOC single point with density of states (9 atoms, 144 k-points, 1,152-point k-mesh for the density of states): 2.6 min on 16 vCPUs (Intel Xeon).", "Together these used 5.2 vCPU-hours."]}}